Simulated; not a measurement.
{"formula": "BeSe", "space_group": "P4/nmm", "property": "spin–orbit splittings at the band edges", "method": {"name": "r²SCAN with spin–orbit coupling", "program": "dft", "known_error": "In our tests on 11 semiconductors with no atom heavier than tellurium, r²SCAN's split-off energies were typically 5% under the measured ones (in Carrier and Wei, arXiv:cond-mat/0403409), while its gaps are usually too narrow, and its spin splittings have had only one test against measurement (Sakano et al., arXiv:1205.3005)."}, "notes": ["The bands, and so the gap, were made self-consistent with spin–orbit coupling, with no atom moved.", "The crystal has an inversion, which with time reversal keeps every level twofold, so no band's spins are split.", "The remaining notes are on the crystal's structure and ground state.", "The gap in r²SCAN+rVV10 is typically 20 to 30% too narrow, by our tests."], "structure": {"origin_choice": 2, "cell": {"a": 3.632, "c": 5.658}, "sites": [["Be", "2a", 0.75, 0.25, 0], ["Se", "2c", 0.25, 0.25, 0.2362]], "relaxed_in": "r²SCAN+rVV10", "starting_structure": "a calculated one from the Alexandria database"}, "values": {"r²SCAN_gap_without_the_coupling_eV": 3.2, "r²SCAN_gap_with_the_coupling_eV": 3.05, "valence_top_at": "Γ", "conduction_bottom_at": "Γ", "valence_split_off_energy_eV": 0.43, "valence_spin_splitting_meV": 0, "valence_spin_splitting_coefficient_α_eV_Å": 0, "conduction_spin_splitting_meV": 0, "conduction_spin_splitting_coefficient_α_eV_Å": 0}, "measured": ["Measured on BeSe (F-43m): band gap 4.2 eV.", "Measured on BeSe (F-43m): band gap 4.0 eV.", "Measured on BeSe (adamantine, F-43m): band gap 4.3 eV (300 K)."], "ground_state": {"method": "r²SCAN+rVV10", "program": "dft", "energy_above_hull_meV_per_atom": 149, "magnetic_order": "none"}, "notes_on_the_results": {"notes": ["Without the coupling, the valence edge at Γ has three levels within 118 meV. With it, the second pair of levels there lies 74 meV lower than the first, and the third 483 meV lower. That fits one threefold level which the crystal field has split, with a split-off energy of 434 meV, though the levels' orbitals weren't examined.", "Without the coupling, the conduction edge isn't a threefold level that lies clear of the other bands, so it gets no split-off energy.", "The remaining notes are on the crystal's structure and ground state.", "The crystal lies 149 meV per atom above another structure of this formula, one from the Materials Project in space group F-43m."]}, "run_times": {"this_property": ["r²SCAN single point, 2 runs (4 atoms): 5 s (128 k-points) and 5 s (500 k-points) on 4 vCPUs (AMD EPYC).", "r²SCAN single point with band energies, 2 runs (4 atoms, 128 k-points): 4 s (bands at 3 k-points) and 6 s (bands at 88 k-points) on 4 vCPUs (AMD EPYC).", "r²SCAN+SOC single point with band energies (4 atoms, 128 k-points, with a search for the band edges over many further k-points): 9 s on 4 vCPUs (AMD EPYC).", "Together these used 1.9 vCPU-minutes."]}}